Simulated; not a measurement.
{"formula": "C12H14CuN4O5", "space_group": "C2", "property": "magnetic ground state among collinear orders", "method": {"name": "r²SCAN+rVV10", "program": "dft", "known_error": "On insulators without a U in our tests, it told rightly whether a magnet has a net moment or is an antiferromagnet in 124 of 135, missed measured ordered moments by 0.4 μB on average, and gave an order to 9 of 22 that really have none. Its competing phases and elements may have used one too. Put on one zero, their energies agreed within 0.13 meV per atom in nine of ten, but about one magnetic run in fifty ended in another state."}, "notes": ["The moments are spins alone, and a site's is that within a sphere whose radius is about 0.4 of its atom's shortest bond.", "A label such as O2 counts that element's sites, in the structure's order.", "r²SCAN binds monovalent Cu in oxides too weakly against divalent Cu and the metal, by about 0.1 eV for each Cu atom in our test against measurement. So it makes Cu₂O unstable against CuO and Cu, though the real one is stable.", "Without a U, the gap in r²SCAN+rVV10 of a compound with moments on an open d shell can be several times too narrow."], "caution": "Some of these results are doubtful; see the notes after them.", "values": {"magnetic_order": "antiferromagnetic", "kind_of_order_is_decided_in_this_method": true, "net_moment_μB_per_formula_unit": 0.0, "site_moments_μB": {"Cu": [0.66, -0.66], "O2": [0.06, -0.06], "N2": [0.05, -0.05]}, "list_of_orders": [{"order": "the ground state's order (spins opposed in none of the Cu–Cu pairs at 6.11 Å, all at 6.79 Å and none at 8.84 Å)", "energy_meV_per_magnetic_atom": -1.6}, {"order": "spins opposed in none of the Cu–Cu pairs at 6.11 Å, all at 6.79 Å and all at 8.84 Å", "energy_meV_per_magnetic_atom": -1.6}, {"order": "spins opposed in all of the Cu–Cu pairs at 6.11 Å, all at 6.79 Å and half at 8.84 Å", "energy_meV_per_magnetic_atom": -1.5}, {"order": "parallel spins", "energy_meV_per_magnetic_atom": 0}]}, "structure": {"cell": {"a": 16.596, "b": 6.108, "c": 6.791, "beta": 107.47}, "sites": [["Cu", "2a", 0, 0.0114, 0], ["C", "4c", 0.0052, 0.8362, 0.3897], ["C", "4c", 0.1588, 0.7835, 0.0741], ["C", "4c", 0.1732, 0.1149, 0.2432], ["C", "4c", 0.2029, 0.3912, 0.7129], ["C", "4c", 0.2416, 0.5832, 0.6679], ["C", "4c", 0.2432, 0.7377, 0.156], ["O", "2a", 0, 0.3767, 0], ["O", "4c", 0.0122, 0.012, 0.7129], ["O", "4c", 0.0286, 0.6616, 0.3305], ["N", "4c", 0.1197, 0.3572, 0.6368], ["N", "4c", 0.1228, 0.9699, 0.1138], ["H", "4c", 0.0082, 0.4734, 0.1185], ["H", "4c", 0.0826, 0.4661, 0.5364], ["H", "4c", 0.0916, 0.2222, 0.673], ["H", "4c", 0.1171, 0.6672, 0.972], ["H", "4c", 0.1427, 0.2625, 0.2731], ["H", "4c", 0.2042, 0.7073, 0.5667], ["H", "4c", 0.2319, 0.0846, 0.8814]], "relaxed_in": "r²SCAN+rVV10", "starting_structure": "a measured one from the Crystallography Open Database"}, "ground_state": {"method": "r²SCAN+rVV10", "program": "dft", "energy_above_hull_meV_per_atom": 169}, "notes_on_the_results": {"notes": ["By their coarse meshes of k-points, the list's energies can be several meV off.", "Spins are parallel out to 6.11 Å, and opposed in all of the Cu–Cu pairs at 6.79 Å and in none at 8.84 Å. The spins form alternating (001) layers, 6.5 Å apart. With its spins parallel, the net moment is 1.00 μB per formula unit, which counts the spin outside the spheres too.", "This is the lowest state found from seven collinear starts. The list's distances and energies, per Cu, are from rougher runs with fewer k-points, on the structure relaxed from parallel spins. With the two compared states relaxed and with the full k-points, this state lies 1.6 meV per Cu below parallel spins. The list leaves out further states, from 0.0 up."]}}